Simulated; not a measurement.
{"step": "acac* + NH3* → Hacac* + NH2*", "abbreviations": {"Hacac": "acetylacetone (enol), C5H8O2", "acac": "acetylacetonate, C5H7O2"}, "face": "Mo(110)", "about": "Part of a network of reactions for the thermal atomic layer deposition of Mo on itself. The slab was cut from the crystal at rev-vdW-DF2's lattice (a = 3.149 Å), and is 6.7 Å thick, with its lowest 50% of atoms held. In rev-vdW-DF2's tests of this slab with Cl, CO and an adatom, a finer k-mesh than the energies' moved an energy of adsorption by up to 0.03 eV (1.5%), a wider cell (where the site was the same) by 0.02 eV (0.8%), and more held layers by 0.02 eV (0.9%), where the percentages are of those energies' mean size. ", "method": "Plane-wave PAW DFT in our DFT code. rev-vdW-DF2 made the structures and vibrations, from starts that learned potentials proposed, and r²SCAN+rVV10, optB88-vdW and RPBE are single points on those structures. optB88-vdW is close kin to rev-vdW-DF2, so their agreement shows little, and RPBE has no dispersion, so it binds large fragments too weakly. A star marks what is adsorbed. Each fragment is alone in its cell on a clean face, where a film that grows is crowded and rough. Energies are electronic, with no zero-point energy unless they say so. The slab is Mo64, with its lowest 32 atoms held, in a cell of 1.12 nm² by 25 Å, with a dipole correction. Its k-mesh is 2×2 shifted for structures and 3×3 for energies, which are extrapolated from a Gaussian smearing of 0.2 eV. Each energy had a search for lower electronic states. rev-vdW-DF2's also tested for a magnet, and the other methods have spin only where it found one. Wavenumbers are with the slab held still, so by the reduced mass the stretch of a bond to one of its atoms is too low, by up to about half where that atom is much the lighter. Reactants and products are each at their lowest found, and apart, from runs that aren't among those timed here. Atoms count as bonded within 1.22 times the sum of their covalent radii plus 0.1 Å, and hollows of different stacking aren't told apart.", "search": "The learned potential PET-MAD began 18 scans and 40 guesses with the bonds half made, and refined the lowest, which it also tried at 24 other places. Another learned potential climbed from 32 copies of the lowest tops. DFT tried 3 of the lowest paths, and a lower one may exist. Moves between sites and conformers are taken to be faster than the step. One calculator jumped between all these structures, which is the likely cause of any warning on its trajectory's energy.", "known_errors": ["Against 15 barriers of small molecules on Ru, Rh, Ir and NiAl, derived from measurements (three are those of functionals that match molecular beams, one of them RPBE), the mean absolute error was 0.41 eV (46% of the mean size) in rev-vdW-DF2, 0.50 (55%) in r²SCAN+rVV10, 0.35 (39%) in optB88-vdW and 0.16 (18%) in RPBE. On average rev-vdW-DF2 put the 7 from the gas 0.56 eV (77%) too low, the 5 splittings on the surface 0.29 eV (31%) too low and the 3 recombinations 0.28 eV (22%) too high. In rev-vdW-DF2, 29 differences between them of over 0.2 eV (0.87 on average) were 58% off, and 86% had the right sign. So rev-vdW-DF2 missed our pass mark (0.2 eV and 25%, with differences under 50% off and 85% right in sign). RPBE met it. Trends between faces are barely tested. No measured case had a halogen, a precursor or a large ligand, or was on Mo or a silicide.", "A random 162 steps were searched again on PET-MAD alone, about three times as hard and from another seed. In rev-vdW-DF2 its top was over 0.1 eV lower (about 14% of a typical barrier) in 24, and that much higher in 11. Only 10 of the lower ones were converged saddles that lead to the products, and those were at most 0.5 eV lower.", "As a test of the program alone, VASP made r²SCAN+rVV10 single points on the same structures for 1099 steps of smaller fragments without spin. Its barriers differed from our DFT code's by a mean 0.004 eV (0.6% of their mean size), and by at most 0.03."], "outcome": "The top is a saddle that was converged on DFT's forces, with a negative curvature along its mode. DFT relaxations from its two sides gave the structures before and after it. Those could stop at 0.05 eV/Å, so either may be a shelf and no true minimum.", "top_above_the_reactants_eV": {"rev-vdW-DF2": 1.08, "r²SCAN+rVV10": 1.07, "optB88-vdW": 1.13, "RPBE": 1.28, "range": "0.21 eV, 18% of their mean size (0.06 eV without RPBE)"}, "reaction_energy_eV": {"rev-vdW-DF2": 0.41, "r²SCAN+rVV10": 0.38, "optB88-vdW": 0.54, "RPBE": 0.61, "range": "0.23 eV, 47% of their mean size (0.16 eV without RPBE)", "signs": "agree"}, "rates": {"about": "By transition-state theory, at kT/h over the highest in free energy of the top and the two sides, with no tunnelling, diffusion or count of equivalent paths. Where two fragments meet, a constant is per site, and is to be multiplied by both coverages. The adsorbate's atoms vibrate harmonically on a rigid slab, with imaginary modes and those under 50 cm⁻¹ raised to that, which understates the entropy of what is loosely bound.", "°C": [200, 300, 400], "forward": {"rev-vdW-DF2_zero_point_change_to_the_top_eV": -0.11, "rev-vdW-DF2_prefactor_over_the_top_at_300_°C_per_s": "3.9e+11", "log10_rate_constant_per_s": {"rev-vdW-DF2": [1.4, 3.1, 4.4], "r²SCAN+rVV10": [1.4, 3.2, 4.4], "optB88-vdW": [0.8, 2.7, 4.0], "RPBE": [-0.8, 1.4, 2.9], "range": [2.2, 1.8, 1.5], "range_without_RPBE": [0.6, 0.5, 0.4]}}, "backward": {"rev-vdW-DF2_zero_point_change_to_the_top_eV": -0.06, "rev-vdW-DF2_prefactor_over_the_top_at_300_°C_per_s": "1.6e+13", "log10_rate_constant_per_s": {"rev-vdW-DF2": [6.6, 7.8, 8.6], "r²SCAN+rVV10": [6.4, 7.7, 8.5], "optB88-vdW": [7.5, 8.6, 9.3], "RPBE": [6.7, 7.9, 8.7], "range": [1.1, 0.9, 0.8], "range_without_RPBE": [1.1, 0.9, 0.8]}}}, "in_rev-vdW-DF2": {"apart": {"acac*": "C to 1 Mo (×2); O to 2 Mo (×2); C to 2 Mo", "NH3*": "N to 1 Mo", "Hacac*": "H to 1 Mo (×2); C to 2 Mo (×2); O to 1 Mo (×2); C to 1 Mo (×2)", "NH2*": "N to 2 Mo"}, "along_the_path": {"before": {"eV_against_the_top_on_the_structures_mesh": -1.06, "parting_N15–H18_Å": 1.03, "forming_O6–H18_Å": 2.19, "bonded": "C to 1 Mo (×2); O to 2 Mo (×2); C to 2 Mo; N to 1 Mo"}, "top": {"eV_against_the_top_on_the_structures_mesh": 0.0, "parting_N15–H18_Å": 1.49, "forming_O6–H18_Å": 1.1, "bonded": "C to 1 Mo (×2); O to 2 Mo (×2); C to 2 Mo; N to 2 Mo"}, "after": {"eV_against_the_top_on_the_structures_mesh": -0.02, "parting_N15–H18_Å": 1.8, "forming_O6–H18_Å": 1.01, "bonded": "C to 1 Mo (×2); O to 2 Mo (×2); C to 2 Mo; N to 2 Mo"}}, "at_the_top": {"bonds_to_the_slab_Å": {"C5–Mo(s)": [2.22], "O6–Mo(s)": [2.31, 2.31], "C7–Mo(s)": [2.42, 2.56], "C9–Mo(s)": [2.21], "O14–Mo(s)": [2.12, 2.17], "N15–Mo(s)": [2.24, 2.37]}, "own_bonds_Å": {"C1–C5": 1.51, "C5–O6": 1.45, "C5–C7": 1.47, "C7–C9": 1.46, "C9–C10": 1.51, "C9–O14": 1.41}, "bader_charge_e": -1.77, "bader_charges_e": {"C1": 0.03, "C5": 0.19, "O6": -1.11, "C7": -0.23, "C9": 0.3, "C10": 0.04, "O14": -1.08, "N15": -1.23}, "work_function_eV": {"clean": 4.84, "with_it": 3.87}, "d_band_centre_of_the_bonded_atoms_when_clean_eV": -0.21, "largest_move_of_a_slab_atom_Å": 0.16, "wavenumbers_cm-1": "416i 90 120 131 146 161 189 212 234 256 261 274 300 370 371 415 437 478 537 558 617 632 718 745 776 830 852 902 974 999 1021 1039 1109 1163 1202 1338 1345 1347 1382 1399 1420 1425 1429 1480 1781 2882 2888 2930 2966 3015 3021 3041 3275 3394", "structure_Å": "C1 0.00 0.00 3.27; H2 0.98 0.49 3.38; H3 -0.24 -0.51 4.22; H4 -0.74 0.79 3.09; C5 0.04 -0.98 2.12; O6 -1.24 -1.65 1.95; C7 1.14 -1.96 2.13; H8 2.02 -1.60 2.68; C9 1.10 -3.42 2.08; C10 1.84 -4.22 3.12; H11 1.26 -4.26 4.06; H12 2.83 -3.78 3.33; H13 2.00 -5.26 2.78; O14 -0.09 -4.05 1.65; N15 -3.46 -0.45 1.96; H16 -3.60 0.40 2.50; H17 -3.94 -1.22 2.44; H18 -2.13 -1.07 2.23; Mo(s) 0.79 -0.44 0.10; Mo(s) -1.12 -3.03 0.10; Mo(s) -1.98 -0.47 0.10; Mo(s) 1.87 -2.96 0.06; Mo(s) -0.06 -5.54 0.08; Mo(s) -4.66 -0.37 0.07"}}, "run_times": ["a search for a fragment's poses with the learned potential PET-MAD (78 atoms): 372 s on 16 vCPUs (AMD EPYC).", "a search for a step's saddles with the learned potential PET-MAD (82 atoms): 744 s on 16 vCPUs (AMD EPYC).", "rev-vdW-DF2 search for a saddle and its ends in our DFT code, with the learned potential PET-MAD choosing the steps (82 atoms): 1,096 s on 16 vCPUs (Intel Xeon).", "rev-vdW-DF2 relaxation of a slab in our DFT code (64 atoms): 29 s on 16 vCPUs (AMD EPYC).", "rev-vdW-DF2 single point on a slab in our DFT code, with a search for lower electronic states, 3 runs (64 to 82 atoms): 20 to 1,009 s each on 16 vCPUs (AMD EPYC, Intel Xeon).", "r²SCAN+rVV10 single point on a slab in our DFT code, with a search for lower electronic states, 2 runs (64 to 82 atoms): 166 to 252 s each on 16 vCPUs (AMD EPYC, Intel Xeon).", "optB88-vdW single point on a slab in our DFT code, with a search for lower electronic states, 2 runs (64 to 82 atoms): 41 to 129 s each on 16 vCPUs (AMD EPYC, Intel Xeon).", "RPBE single point on a slab in our DFT code, with a search for lower electronic states, 2 runs (64 to 82 atoms): 42 to 45 s each on 16 vCPUs (AMD EPYC).", "searches for saddles and their ends with a learned potential, and not DFT (82 atoms): 23 s on one shared H100.", "rev-vdW-DF2 force constants of an adsorbate by finite differences in our DFT code, 3 runs (82 atoms): 538 to 1,147 s each on 16 vCPUs (AMD EPYC, Intel Xeon)."]}